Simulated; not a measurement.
{"formula": "BaSr2SnSe4", "space_group": "Imma", "property": "lattice thermal conductivity", "of": {"temperature_K": 300}, "method": {"name": "harmonic phonons by finite displacements in r²SCAN+rVV10", "program": "Our DFT code for the forces and phonopy 4.13 for the interpolation, with our own scripts for the force constants and sums", "known_error": "In our tests of r²SCAN, 11 of 136 crystals with a measured structure had an imaginary mode, and in 7 crystals whose lowest mode was at 20i to 73i cm⁻¹, VASP's lay within 9 cm⁻¹ of it."}, "notes": ["Wavevectors q are in the reciprocal axes of the conventional cell.", "The values leave out spin–orbit coupling.", "The remaining notes are on the crystal's structure and ground state.", "The gap in r²SCAN+rVV10 is typically 20 to 30% too narrow, by our tests."], "caution": "Some of these results are doubtful; see the notes after them.", "structure": {"cell": {"a": 8.906, "b": 8.899, "c": 12.582}, "sites": [["Ba", "4a", 0, 0, 0], ["Sr", "4b", 0, 0, 0.5], ["Sr", "4c", 0.25, 0.25, 0.25], ["Sn", "4d", 0.25, 0.25, 0.75], ["Se", "8h", 0, 0.0034, 0.7452], ["Se", "8i", 0.2402, 0.25, 0.5017]], "relaxed_in": "r²SCAN+rVV10", "starting_structure": "a calculated one from the Alexandria database"}, "values": {"conductivity_W_per_m_K": null}, "ground_state": {"method": "r²SCAN+rVV10", "program": "our DFT code", "energy_above_hull_meV_per_atom": 69, "magnetic_order": "none"}, "notes_on_the_results": {"notes": ["No conductivity was calculated, since the Boltzmann equation needs every phonon to be real.", "There are imaginary modes at 3 of the 5 wavevectors that were calculated. The lowest calculated mode is 46i cm⁻¹ at the zone-boundary point q = (0, 0, 1). It has 68% of its kinetic energy on Sn and 29% on Se. Sn moves furthest. So the crystal would distort at 0 K, unless zero-point motion prevents it. Heat can make such a structure stable, which harmonic phonons can't show."]}, "run_times": {"this_property": ["Our DFT code, r²SCAN+rVV10 single point (16 atoms, 4×4×4 k-mesh): 39 s on 4 vCPUs (Intel Xeon).", "Our DFT code, r²SCAN+rVV10 single point, 72 runs: from 22 s (16 atoms, 4×4×4 k-mesh) to 2.1 min (32 atoms, 32 k-points) on 16 vCPUs, summing to 71 min.", "Our DFT code, r²SCAN DFPT permittivity and Born charges with their ground state (16 atoms, 3×3×3 k-mesh, further k-points of its own for the field's response): 59 s on 16 vCPUs (Intel Xeon).", "phonopy, phonon spectrum and thermal properties from given force constants (16 atoms): 4 s on 4 vCPUs (AMD EPYC).", "phonopy, phonon density of states from given force constants (16 atoms): 2 s on 4 vCPUs (AMD EPYC).", "Together these used 19 vCPU-hours."]}}